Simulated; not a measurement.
{"molecule": "MoF5(NH2)", "what": "How amidopentafluoromolybdenum ionises, takes up an electron and breaks into ions, in the gas", "formula": "H2F5MoN", "ligands": {"NH2": "amido"}, "about": "Each species is calculated as one molecule in vacuum, in its lowest form found. Molecules are chosen to fill series, and some have never been made.", "series": ["The ions of MoF5X, in the gas", "The ions of MoFₙ(NH2), in the gas", "Ions by the loss of F from MoF5X, in the gas", "Ions by the loss of F from MoFₙ(NH2), in the gas", "Ions by the loss of X from MoF5X, in the gas", "Ions by the loss of NH2 from MoFₙ(NH2), in the gas"], "method": {"program": "PySCF 2.15.1, with density fitting. Our own code converges most of its orbitals, by direct minimisation, moves the atoms, and does some of its sums in a faster order.", "structures": "Relaxed in ωB97X-D3(BJ) and def2-TZVP (def2-SVP on C and H past 12 atoms), with core potentials beyond Kr, and with diffuse s and p functions for an anion. Differences of its forces gave the harmonic vibrations. Hirshfeld's charges and spins rest on spherical, spin-restricted Hartree–Fock atoms in their ground configurations, with fractional fillings.", "search": "A neutral's shapes, conformers and spins were searched with the learned potential OrbMol-v2, and then with DFT. Each ion was relaxed in its likely spins, first in def2-SVP, from the neutral's structure, from forms that the potential proposed and, with up to 8 atoms, from stretched and bent ones. It's the lowest form that any start reached, even if its bonds changed. Other isomers weren't searched for, and may lie lower.", "energies": "Differences of single points on those structures, with all electrons and scalar relativity (X2C), in x2c-TZVPPall with diffuse s, p and d functions (on H, x2c-TZVPall with a diffuse s). Each electronic state is the lowest found in ωB97X-D3(BJ), and the other methods start from it. Open shells are unrestricted, and so is a singlet where that was found to lower it. The main method is ωB97M-V, whose VV10 term is added after convergence, and B2GP-PLYP is a double hybrid. Each species has the spin that is lowest in ωB97M-V, unless all three other functionals put another lower. PBE0, and r²SCAN more so, tend to spread a hole or an extra electron too widely, which makes such ions too stable. An anion counts only if it holds its electron, in ωB97M-V and at its own structure, since the energy of one that doesn't depends on the basis.", "CCSD(T)": "On BHandHLYP's determinant of the same state, in x2c-QZVPPall with diffuse s to f functions (on H, x2c-TZVPPall with diffuse s and p). The empty orbitals are cut to the natural ones with fillings over about 10⁻⁴, and MP2 adds the rest. The valence is correlated, with the outer core of groups 1 to 12 and the filled d shell of groups 13 and 14. It isn't extrapolated to a complete basis.", "shared_terms": "Every method's value includes the same spin–orbit shift, from two-component X2C with Boettger's screening, in a split-valence basis, with 30% exact and 70% non-collinear Slater exchange, whose spin part is scaled where a transition metal's spin would otherwise change. In tests that scaling itself lowered a state by up to 0.14 eV (2% of an ionisation energy), and which states had it isn't recorded. The shift can also miss much of a degenerate level's lowering, which matters most in small radicals of heavy metals. Adiabatic values and thresholds are for 0 K, with the same unscaled zero-point energies. Vertical ones have none. An affinity is positive where the anion lies below the neutral.", "neutrals_whose_search_was_refined_in_PBE0-D3(BJ)_in_dft": ["MoF5(NH2)", "MoF4(NH2)", "MoF5", "NH2"]}, "checks_against_measurements": ["On 24 measured vertical ionisation energies of transition metals' compounds (d⁰ and d¹⁰ halides and oxides, metallocenes and two carbonyls), ωB97M-V is off by a mean of 0.22 eV (2.3%), which passes the limit of 5% that was set beforehand, as do its trends. It had no case like this one, so this counts as unchecked.", "On 23 measured adiabatic ionisation energies of transition metals' compounds (small oxides, carbonyls, Cp compounds and three monofluorides), ωB97M-V is off by a mean of 0.22 eV (2.9%), which passes the limit of 5% that was set beforehand, as do its trends. It had no case like this one, so this counts as unchecked.", "On 36 measured adiabatic electron affinities of transition metals' compounds (mostly oxides and carbonyls, with only two halides), ωB97M-V is off by a mean of 0.20 eV (9.8%), which passes the limit of 12% that was set beforehand, as do its trends. It had no case like this one, so this counts as unchecked.", "On 14 measured vertical detachment energies (two thirds of them of metal halides' closed-shell anions), ωB97M-V is off by a mean of 0.13 eV (2.7%), but that is too few to judge. It gave no value for 1 more. Its mean signed error is -2.0%, and its largest is 0.22 eV. Its differences between related molecules are 17% off, and 5 of the 5 that are clearly not zero have the right sign. The other methods' mean errors are PBE0-D3(BJ) 11.1% on 14, r²SCAN-D4 15.0% on 14, B2GP-PLYP-D3(BJ) 5.4% on 14, CCSD(T) 1.2% on 14.", "On 16 measured thresholds of dissociative ionisation (of halomethanes, three hydrides and three carbonyls), ωB97M-V is off by a mean of 0.25 eV (2.1%), which passes the limit of 3% that was set beforehand, as do its trends. It had no case like this one, so this counts as unchecked.", "Vertical affinities and the other thresholds have no check of their own."], "check_of_the_search": "120 of these molecules, of up to 25 atoms, were drawn at random and calculated again from other starts, with twice the search. Of 63 main-group ones, 59 kept their ionisation energies and adiabatic affinity within 0.05 eV (about 0.5% of an ionisation energy), and in 1 a value changed by over 0.2 eV or only one search found the ion. Of 57 with a transition metal, 54 kept their ionisation energies and adiabatic affinity within 0.05 eV (about 0.5% of an ionisation energy), and in none a value changed by over 0.2 eV or only one search found the ion.", "check_in_a_second_code": "Psi4 1.11 repeated ωB97M-V's single points for 56 small molecules drawn at random, from its own first guess and with no search for the electronic state. Of 99 adiabatic ionisation energies and affinities, 88 agree within 0.02 eV (about 0.2% of an ionisation energy, or 1% of an affinity), and 9 differ by over 0.1 eV. In 8 of those Psi4's total energies are the higher, as they would be if it stopped in a higher state. The median difference is 0.3 meV. ", "doubts": ["Some of these results are doubtful; see the notes after them."], "ionisation": {"vertical_ionisation_energy": {"eV": {"ωB97M-V": 11.68, "PBE0-D3(BJ)": 11.56, "r²SCAN-D4": 11.35, "B2GP-PLYP-D3(BJ)": 11.66, "CCSD(T)": 11.78}, "agreement": "They agree on its sign, and span 0.43 eV (4% of ωB97M-V's).", "of_which_eV": {"spin–orbit": 0.0}}, "adiabatic_ionisation_energy": {"eV": {"ωB97M-V": 10.31, "PBE0-D3(BJ)": 10.23, "r²SCAN-D4": 10.12, "B2GP-PLYP-D3(BJ)": 10.33, "CCSD(T)": 10.4}, "agreement": "They agree on its sign, and span 0.28 eV (3% of ωB97M-V's).", "of_which_eV": {"zero-point": -0.05, "spin–orbit": 0.0}}, "the_ion's_relaxation_from_the_neutral's_structure_in_ωB97M-V_eV": -1.32, "the_orbital_that_is_emptied_in_ωB97M-V": {"percent_on": {"N 2p": 71, "F 2p": 16, "Mo 4d": 12}, "rms_radius_Å": 1.4, "without_that_electron_it_is_a": "doublet"}}, "attachment": {"vertical_electron_affinity": {"eV": {"ωB97M-V": 2.95, "PBE0-D3(BJ)": 2.75, "r²SCAN-D4": 2.3, "B2GP-PLYP-D3(BJ)": 2.64, "CCSD(T)": 2.81}, "agreement": "They agree on its sign, and span 0.65 eV (22% of ωB97M-V's).", "of_which_eV": {"spin–orbit": 0.03}}, "adiabatic_electron_affinity": {"eV": {"ωB97M-V": 3.73, "PBE0-D3(BJ)": 3.5, "r²SCAN-D4": 3.15, "B2GP-PLYP-D3(BJ)": 3.45, "CCSD(T)": 3.6}, "agreement": "They agree on its sign, and span 0.58 eV (16% of ωB97M-V's).", "of_which_eV": {"zero-point": 0.07, "spin–orbit": 0.01}}, "anion's_vertical_detachment_energy": {"eV": {"ωB97M-V": 4.18, "PBE0-D3(BJ)": 3.94, "r²SCAN-D4": 3.43, "B2GP-PLYP-D3(BJ)": 3.77, "CCSD(T)": 3.97}, "agreement": "They agree on its sign, and span 0.75 eV (18% of ωB97M-V's).", "of_which_eV": {"spin–orbit": 0.01}}, "the_ion's_relaxation_from_the_neutral's_structure_in_ωB97M-V_eV": -0.73, "the_extra_electron's_orbital_in_the_relaxed_anion_in_ωB97M-V": {"percent_on": {"Mo 4d": 66, "F 2p": 25, "beyond the free atoms' filled and partly filled shells": 6}, "rms_radius_Å": 1.3, "without_that_electron_it_is_a": "singlet"}}, "breaking": {"a_threshold_is": "The least energy that an electron has to bring, for two parts at rest in their lowest forms. An ion can appear later than that, since no barrier or rate of breaking is calculated, and attachment happens only at the molecule's resonances, which aren't calculated either. A negative threshold means that the step gives out energy. To break a bond into neutrals or an ion pair, an electron usually has to excite the molecule first, which can take several eV more than the energy given. Only the breaks that are listed were calculated, and another, such as one within a ligand or the loss of H2 or HX, may need less.", "breaks": [{"parts": [{"species": "MoF4(NH2)", "name": "amidotetrafluoromolybdenum", "spins": {"MoF4(NH2)": "doublet", "MoF4(NH2)⁺": "singlet", "MoF4(NH2)⁻": "triplet"}, "in_ωB97M-V_eV": {"adiabatic ionisation energy": 9.58, "adiabatic electron affinity": 2.59}}, {"species": "F", "name": "fluorine atom", "spins": {"F": "doublet", "F⁺": "triplet", "F⁻": "singlet"}, "in_ωB97M-V_eV": {"adiabatic ionisation energy": 17.43, "adiabatic electron affinity": 3.34}}], "thresholds": [{"bond dissociation energy at 0 K": "MoF5(NH2) → MoF4(NH2) + F", "eV": {"ωB97M-V": 3.04, "PBE0-D3(BJ)": 3.1, "r²SCAN-D4": 3.63, "B2GP-PLYP-D3(BJ)": 3.28, "CCSD(T)": 3.23}, "agreement": "They agree on its sign, and span 0.59 eV (19% of ωB97M-V's).", "of_which_eV": {"zero-point": -0.09, "spin–orbit": -0.01}}, {"dissociative ionisation": "e⁻ + MoF5(NH2) → MoF4(NH2)⁺ + F + 2 e⁻", "eV": {"ωB97M-V": 12.61, "PBE0-D3(BJ)": 12.53, "r²SCAN-D4": 12.73, "B2GP-PLYP-D3(BJ)": 12.61, "CCSD(T)": 12.68}, "agreement": "They agree on its sign, and span 0.20 eV (2% of ωB97M-V's).", "of_which_eV": {"zero-point": -0.06, "spin–orbit": 0.0}, "dissociation_energy_of_MoF5(NH2)⁺_into_these_in_ωB97M-V_eV": 2.3}, {"dissociative ionisation": "e⁻ + MoF5(NH2) → MoF4(NH2) + F⁺ + 2 e⁻", "eV": {"ωB97M-V": 20.46, "PBE0-D3(BJ)": 20.53, "r²SCAN-D4": 21.15, "B2GP-PLYP-D3(BJ)": 20.65, "CCSD(T)": 20.55}, "agreement": "They agree on its sign, and span 0.69 eV (3% of ωB97M-V's).", "of_which_eV": {"zero-point": -0.09, "spin–orbit": 0.0}, "dissociation_energy_of_MoF5(NH2)⁺_into_these_in_ωB97M-V_eV": 10.16}, {"dissociative attachment": "e⁻ + MoF5(NH2) → MoF4(NH2)⁻ + F", "eV": {"ωB97M-V": 0.45, "PBE0-D3(BJ)": 0.69, "r²SCAN-D4": 1.47, "B2GP-PLYP-D3(BJ)": 0.83, "CCSD(T)": 0.67}, "agreement": "They agree on its sign, and span 1.02 eV (227% of ωB97M-V's).", "of_which_eV": {"zero-point": -0.15, "spin–orbit": -0.01}, "dissociation_energy_of_MoF5(NH2)⁻_into_these_in_ωB97M-V_eV": 4.18}, {"dissociative attachment": "e⁻ + MoF5(NH2) → MoF4(NH2) + F⁻", "eV": {"ωB97M-V": -0.3, "PBE0-D3(BJ)": -0.12, "r²SCAN-D4": 0.34, "B2GP-PLYP-D3(BJ)": -0.07, "CCSD(T)": -0.12}, "agreement": "They disagree on its sign, and span 0.64 eV (213% of ωB97M-V's).", "of_which_eV": {"zero-point": -0.09, "spin–orbit": 0.0}, "dissociation_energy_of_MoF5(NH2)⁻_into_these_in_ωB97M-V_eV": 3.43}, {"ion pair": "e⁻ + MoF5(NH2) → MoF4(NH2)⁺ + F⁻ + e⁻", "eV": {"ωB97M-V": 9.28, "PBE0-D3(BJ)": 9.31, "r²SCAN-D4": 9.45, "B2GP-PLYP-D3(BJ)": 9.26, "CCSD(T)": 9.34}, "agreement": "They agree on its sign, and span 0.19 eV (2% of ωB97M-V's).", "of_which_eV": {"zero-point": -0.06, "spin–orbit": 0.0}}]}, {"parts": [{"species": "MoF5", "name": "molybdenum pentafluoride", "spins": {"MoF5": "doublet", "MoF5⁺": "singlet", "MoF5⁻": "triplet"}, "in_ωB97M-V_eV": {"adiabatic ionisation energy": 10.23, "adiabatic electron affinity": 3.35}}, {"species": "NH2", "name": "amino radical", "spins": {"NH2": "doublet", "NH2⁺": "triplet", "NH2⁻": "singlet"}, "in_ωB97M-V_eV": {"adiabatic ionisation energy": 11.11, "adiabatic electron affinity": 0.67}}], "thresholds": [{"bond dissociation energy at 0 K": "MoF5(NH2) → MoF5 + NH2", "eV": {"ωB97M-V": 2.01, "PBE0-D3(BJ)": 2.11, "r²SCAN-D4": 2.42, "B2GP-PLYP-D3(BJ)": 2.33, "CCSD(T)": 2.28}, "agreement": "They agree on its sign, and span 0.41 eV (20% of ωB97M-V's).", "of_which_eV": {"zero-point": -0.24, "spin–orbit": -0.01}}, {"dissociative ionisation": "e⁻ + MoF5(NH2) → MoF5⁺ + NH2 + 2 e⁻", "eV": {"ωB97M-V": 12.24, "PBE0-D3(BJ)": 12.18, "r²SCAN-D4": 12.1, "B2GP-PLYP-D3(BJ)": 12.3, "CCSD(T)": 12.38}, "agreement": "They agree on its sign, and span 0.28 eV (2% of ωB97M-V's).", "of_which_eV": {"zero-point": -0.19, "spin–orbit": 0.0}, "dissociation_energy_of_MoF5(NH2)⁺_into_these_in_ωB97M-V_eV": 1.94}, {"dissociative ionisation": "e⁻ + MoF5(NH2) → MoF5 + NH2⁺ + 2 e⁻", "eV": {"ωB97M-V": 13.12, "PBE0-D3(BJ)": 13.21, "r²SCAN-D4": 13.5, "B2GP-PLYP-D3(BJ)": 13.41, "CCSD(T)": 13.41}, "agreement": "They agree on its sign, and span 0.38 eV (3% of ωB97M-V's).", "of_which_eV": {"zero-point": -0.3, "spin–orbit": -0.01}, "dissociation_energy_of_MoF5(NH2)⁺_into_these_in_ωB97M-V_eV": 2.82}, {"dissociative attachment": "e⁻ + MoF5(NH2) → MoF5⁻ + NH2", "eV": {"ωB97M-V": -1.33, "PBE0-D3(BJ)": -1.05, "r²SCAN-D4": -0.46, "B2GP-PLYP-D3(BJ)": -0.92, "CCSD(T)": -1.08}, "agreement": "They agree on its sign, and span 0.87 eV (65% of ωB97M-V's).", "of_which_eV": {"zero-point": -0.27, "spin–orbit": 0.0}, "dissociation_energy_of_MoF5(NH2)⁻_into_these_in_ωB97M-V_eV": 2.39}, {"dissociative attachment": "e⁻ + MoF5(NH2) → MoF5 + NH2⁻", "eV": {"ωB97M-V": 1.34, "PBE0-D3(BJ)": 1.57, "r²SCAN-D4": 1.89, "B2GP-PLYP-D3(BJ)": 1.68, "CCSD(T)": 1.56}, "agreement": "They agree on its sign, and span 0.55 eV (41% of ωB97M-V's).", "of_which_eV": {"zero-point": -0.25, "spin–orbit": -0.01}, "dissociation_energy_of_MoF5(NH2)⁻_into_these_in_ωB97M-V_eV": 5.07}, {"ion pair": "e⁻ + MoF5(NH2) → MoF5⁻ + NH2⁺ + e⁻", "eV": {"ωB97M-V": 9.77, "PBE0-D3(BJ)": 10.04, "r²SCAN-D4": 10.62, "B2GP-PLYP-D3(BJ)": 10.16, "CCSD(T)": 10.05}, "agreement": "They agree on its sign, and span 0.85 eV (9% of ωB97M-V's).", "of_which_eV": {"zero-point": -0.34, "spin–orbit": 0.0}}]}], "notes": ["In ωB97M-V the lowest dissociative ionisation here is e⁻ + MoF5(NH2) → MoF5⁺ + NH2 + 2 e⁻, at 12.24 eV. It's the lowest in the other methods too.", "In ωB97M-V the lowest dissociative attachment here is e⁻ + MoF5(NH2) → MoF5⁻ + NH2, at -1.33 eV. It's the lowest in the other methods too."]}, "structures": [{"species": "MoF5(NH2)", "spin": "singlet", "in_ωB97X-D3(BJ)": {"parts": [{"part": "Mo", "count": 1, "Hirshfeld_charge_e": 1.07}, {"part": "F", "count": 2, "distances_Å": {"Mo–F": 1.838}, "Hirshfeld_charge_e": -0.23}, {"part": "F", "count": 1, "distances_Å": {"Mo–F": 1.852}, "Hirshfeld_charge_e": -0.24}, {"part": "F", "count": 2, "distances_Å": {"Mo–F": 1.835}, "Hirshfeld_charge_e": -0.2}, {"part": "NH2", "count": 1, "distances_Å": {"Mo–N": 1.906}, "Hirshfeld_charge_e": 0.02}], "angles_degrees": {"F–Mo–F": [84, 86, 96, 97, 111, 161, 163], "F–Mo–N": [79, 84, 97, 98, 165]}, "zero_point_energy_eV": 1.066, "atoms_Å": "Mo 0.000 0.000 0.000; F -0.470 1.708 0.491; F 1.140 0.866 -1.174; F 0.378 -1.477 -1.027; F 1.454 -0.149 1.111; F -1.689 -0.123 -0.686; N -0.759 -0.906 1.495; H -1.736 -1.172 1.524; H -0.244 -1.158 2.327"}}, {"species": "MoF5(NH2)⁺", "spin": "doublet", "⟨S²⟩_in_ωB97M-V": 0.75, "starts_relaxed": {"by the learned potential": 21, "by DFT": 2}, "in_ωB97X-D3(BJ)": {"parts": [{"part": "Mo", "count": 1, "Hirshfeld_charge_e": 1.23, "Hirshfeld_spin": 0.01}, {"part": "F", "count": 4, "distances_Å": {"Mo–F": 1.793}, "Hirshfeld_charge_e": -0.12, "Hirshfeld_spin": 0.01}, {"part": "F", "count": 1, "distances_Å": {"Mo–F": 1.767}, "Hirshfeld_charge_e": -0.08, "Hirshfeld_spin": -0.01}, {"part": "NH2", "count": 1, "distances_Å": {"Mo–N": 2.227}, "Hirshfeld_charge_e": 0.35, "Hirshfeld_spin": 0.95}], "angles_degrees": {"F–Mo–F": [88, 89, 99, 161, 162], "F–Mo–N": [81, 180]}, "zero_point_energy_eV": 1.012, "atoms_Å": "Mo 0.000 0.000 0.000; F -0.283 1.409 1.073; F 0.801 0.827 -1.340; F 0.023 -1.677 -0.636; F 1.436 -0.414 0.992; F -1.702 0.138 -0.546; N -1.009 -1.036 1.693; H -0.645 -1.874 2.154; H -1.894 -0.733 2.110"}}, {"species": "MoF5(NH2)⁻", "spin": "doublet", "⟨S²⟩_in_ωB97M-V": 0.76, "starts_relaxed": {"by the learned potential": 21, "by DFT": 2}, "in_ωB97X-D3(BJ)": {"parts": [{"part": "Mo", "count": 1, "Hirshfeld_charge_e": 0.83, "Hirshfeld_spin": 0.82}, {"part": "F", "count": 2, "distances_Å": {"Mo–F": 1.872}, "Hirshfeld_charge_e": -0.3, "Hirshfeld_spin": 0.0}, {"part": "F", "count": 2, "distances_Å": {"Mo–F": 1.914}, "Hirshfeld_charge_e": -0.33, "Hirshfeld_spin": 0.06}, {"part": "F", "count": 1, "distances_Å": {"Mo–F": 1.949}, "Hirshfeld_charge_e": -0.38, "Hirshfeld_spin": 0.06}, {"part": "NH2", "count": 1, "distances_Å": {"Mo–N": 1.935}, "Hirshfeld_charge_e": -0.18, "Hirshfeld_spin": 0.01}], "angles_degrees": {"F–Mo–F": [85, 90, 92, 170, 175], "F–Mo–N": [88, 95, 180]}, "zero_point_energy_eV": 0.992, "atoms_Å": "Mo 0.000 0.000 0.000; F 0.912 -0.545 1.541; F -1.349 0.824 1.079; F -1.056 0.257 -1.523; F -0.870 -1.742 0.099; F 1.420 -0.680 -1.088; N 0.862 1.729 -0.104; H 1.717 1.896 -0.615; H 0.504 2.561 0.344"}}], "notes_on_the_results": {"doubts": ["CCSD(T) is unsure, since its triples move it by 1.05 eV for e⁻ + MoF5(NH2) → MoF5⁻ + NH2⁺ + e⁻ (and over 0.6 eV for the anion's vertical detachment energy and 5 more thresholds)."]}, "run_times": ["ωB97X-D3(BJ) relaxations of a neutral species, with its vibrations, and its single points in four functionals and with spin–orbit coupling, and its ions at that structure, its Hartree–Fock orbitals and its dipole in small fields, in PySCF, 2 runs (8 to 9 atoms): 742 to 876 s each on 8 vCPUs (AMD EPYC, Intel Xeon).", "CCSD(T) in a quadruple-zeta basis, in PySCF, 18 runs (6 to 9 atoms): 188 to 4,336 s each on 32 vCPUs (AMD EPYC, Intel Xeon).", "search over the ions' shapes, conformers and spins, with the learned potential OrbMol-v2, 4 runs (3 to 9 atoms): 16 to 51 s each on 4 vCPUs (AMD EPYC).", "ωB97X-D3(BJ) relaxations of a cation, with its vibrations, and its single points in four functionals and with spin–orbit coupling, in PySCF, 2 runs (8 to 9 atoms): 760 to 909 s each on 8 vCPUs (AMD EPYC).", "ωB97X-D3(BJ) relaxations of an anion, with its vibrations, and its single points in four functionals and with spin–orbit coupling, in PySCF, 2 runs (8 to 9 atoms): 1,136 to 1,487 s each on 8 vCPUs (AMD EPYC).", "ωB97X-D3(BJ) relaxations of a neutral species, with its vibrations, and its single points in four functionals and with spin–orbit coupling, and its ions at that structure, its Hartree–Fock orbitals and its dipole in small fields, in PySCF, 3 runs (1 to 6 atoms): 14 to 925 s each on 4 vCPUs (AMD EPYC).", "CCSD(T) in a quadruple-zeta basis, in PySCF, 6 runs (1 to 3 atoms): 7 to 10 s each on 4 vCPUs (AMD EPYC).", "ωB97X-D3(BJ) relaxations of a cation, with its vibrations, and its single points in four functionals and with spin–orbit coupling, in PySCF, 3 runs (1 to 6 atoms): 10 to 471 s each on 4 vCPUs (AMD EPYC).", "ωB97X-D3(BJ) relaxations of an anion, with its vibrations, and its single points in four functionals and with spin–orbit coupling, in PySCF, 3 runs (1 to 6 atoms): 13 to 2,392 s each on 4 vCPUs (AMD EPYC)."]}